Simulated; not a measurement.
{"series": "Crystals of Ti with 3 ligands bound by 1 Cl, 1 ligand bound by 5 C", "what_changes": "the ligands, or the crystal's form", "about": "These values are gathered from the members' own records, and the series may have further members that aren't given here. A pair of members is compared in the methods that have both. The methods disagree on it if two put it in opposite orders, each by more than any stated margin, and it's otherwise too close to tell if one is within that margin. Signs are counted likewise. A percentage is null where the mean size is within the margin. Agreement between methods doesn't show that they're right.", "quantities": [{"quantity": "the static energy of sublimation, in kJ/mol", "methods_and_checks": ["Plane-wave PAW DFT in VASP 6.6.1, at 520 eV, without spin–orbit coupling. rev-vdW-DF2 relaxed the crystal, with its cell and in its starting symmetry unless a mode at Γ proved clearly unstable, and the free molecule. r²SCAN-D4, r²SCAN+rVV10 and, in all but the dearest crystals, PBE0-D4 are single points on those structures. The compound is taken to stay this crystal and to evaporate whole: melting, other crystal forms, the loss of a ligand and decomposition weren't calculated, so a value doesn't show that it can be sublimed. In a check against measurements, rev-vdW-DF2 met our marks for enthalpies and temperatures, but missed our mark for changes between like compounds. They're mostly halides, carbonyls, cyclopentadienyls and β-diketonates, with no amide or alkoxide. Some vibrations, single points and gases' shapes were redone after its first scores. On 69 measured crystals the enthalpy's mean error was 13% in rev-vdW-DF2, 13% in r²SCAN-D4, 19% in r²SCAN+rVV10 and 11% in PBE0-D4, with biases of +8%, +3%, +17% and +3%. Part of that is the measurements', as two of one compound differ by 13% on average, in the 39 that have several. In rev-vdW-DF2 the change between 92 like pairs was off by 14 kJ/mol (81% of its mean size), with the right sign in 40 of the 53 changes of 10 kJ/mol or more. On 29, the kelvins at which a measured pressure is reached were off by 8%, 12%, 8% and 12%, in that order of methods, and the pressures by a mean 1.0, 1.6, 1.0 and 1.7 powers of ten. For the 16 metal-organics, hypothetical packings included, log10 of the calculated pressure over the measured one averaged +1.2, +1.9, +0.1 and +2.4, and 9 M(acac)3's entropies of sublimation were 12 to 20% too high, which r²SCAN+rVV10's high enthalpies offset. Hypothetical packings were off by 24% in 25 enthalpies and 15% in 6 temperatures, in rev-vdW-DF2. The worst temperature, ZrBr4's, was off by -44%."], "members": [{"member": "Ti(C5H5)Cl3 (C5H5 is c1cc[cH-]c1) in P2_1/m, COD 4104265", "note": "Free Ti(C5H5)Cl3 has 1 mode under 15 cm⁻¹ in size. Unless it's only a group's turning, such a mode swings too far in the harmonic model, and each may overstate the pressure two to four times.", "rev-vdW-DF2": 89.2, "r²SCAN-D4": 78.3, "r²SCAN+rVV10": 91.1, "PBE0-D4": 82.8}, {"member": "Ti(C10H11)Cl3 (C10H11 is c1cc2c([cH-]1)C1CCC2C1) in Pca2_1, COD 2006586", "rev-vdW-DF2": 110.8, "r²SCAN-D4": 96.6, "r²SCAN+rVV10": 114.0, "PBE0-D4": 98.6}, {"member": "Ti(C7H10FSi)Cl3 (C7H10FSi is C[Si](C)(F)[c-]1cccc1) in P-1, COD 4073133", "rev-vdW-DF2": 108.0, "r²SCAN-D4": 95.7, "r²SCAN+rVV10": 110.9, "PBE0-D4": 98.6}, {"member": "Ti(C13H21)Cl3 (C13H21 is CCCC[c-]1c(C)c(C)c(C)c1C) in Pbca, COD 2213378", "rev-vdW-DF2": 130.2, "r²SCAN-D4": 113.4, "r²SCAN+rVV10": 133.4, "PBE0-D4": 111.4}, {"member": "Ti(C14H19)Cl3 (C14H19 is CC1=C(C)C(C)c2c1c(C)[c-](C)c2C) in P2_12_12_1, COD 4084025", "rev-vdW-DF2": 125.0, "r²SCAN-D4": 109.5, "r²SCAN+rVV10": 128.9, "PBE0-D4": 106.9}], "agreement": {"margin": 2.0, "all methods": {"on_each_member's_sign": {"agree": 5, "disagree": 0}, "on_each_pair's_order": {"agree": 9, "disagree": 0, "too_close_to_tell": 1}}, "r²SCAN-D4 against rev-vdW-DF2": {"on_each_member's_sign": {"agree": 5, "disagree": 0}, "on_each_pair's_order": {"agree": 9, "disagree": 0, "too_close_to_tell": 1}, "mean_difference": -13.9, "mean_absolute_difference_as_percent_of_the_mean_size": 12.4, "mean_absolute_difference_in_changes_between_members_as_percent_of_their_mean_size": 15.2}, "r²SCAN+rVV10 against rev-vdW-DF2": {"on_each_member's_sign": {"agree": 5, "disagree": 0}, "on_each_pair's_order": {"agree": 10, "disagree": 0}, "mean_difference": 3.02, "mean_absolute_difference_as_percent_of_the_mean_size": 2.7, "mean_absolute_difference_in_changes_between_members_as_percent_of_their_mean_size": 4.3}, "PBE0-D4 against rev-vdW-DF2": {"on_each_member's_sign": {"agree": 5, "disagree": 0}, "on_each_pair's_order": {"agree": 9, "disagree": 0, "too_close_to_tell": 1}, "mean_difference": -13.0, "mean_absolute_difference_as_percent_of_the_mean_size": 11.5, "mean_absolute_difference_in_changes_between_members_as_percent_of_their_mean_size": 33.8}}}]}